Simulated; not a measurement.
{"formula": "BaCO3", "space_group": "P2_1/m", "property": "band gap", "method": {"name": "HSE06, without phonons or spin–orbit coupling, but for the values that name the coupling", "program": "dft"}, "notes": ["HSE06's band edges were sought on its k-mesh, at points where the ground state's bands lie at or near their edges, and where its own levels pointed to a narrower gap. So a place that symmetry doesn't fix is usually taken from those bands, and is only rough.", "Coordinates of k are in the reciprocal axes of the conventional cell."], "values": {"band_gap_eV": 6.27, "gap_type": "indirect", "valence_top_at": "zone-boundary point k = (0.5, 0, 0)", "conduction_bottom_at": "zone-boundary point k = (0.5, 0, −0.5)", "least_direct_gap_eV": 6.41, "least_direct_gap_at": "near k = (0.38, 0, −0.5)", "band_gap_with_spin_orbit_eV": 6.28}, "structure": {"cell": {"a": 4.553, "b": 5.298, "c": 6.88, "beta": 109.04}, "sites": [["Ba", "2e", 0.1045, 0.25, 0.2705], ["C", "2e", 0.499, 0.25, 0.7425], ["O", "2e", 0.784, 0.25, 0.8627], ["O", "4f", 0.36, 0.0395, 0.6779]], "relaxed_in": "r²SCAN", "starting_structure": "a calculated one from the Materials Project"}, "ground_state": {"method": "r²SCAN", "program": "dft", "energy_above_hull_meV_per_atom": 15, "band_gap_eV": 5.01, "magnetic_order": "none"}, "notes_on_the_results": {"notes": ["The gap with spin–orbit coupling is HSE06's, plus the 0.01 eV that the coupling adds to the gap in r²SCAN on this structure.", "The remaining notes are on the crystal's structure and ground state.", "The crystal's relaxation began in space group P2_1 with 10 atoms in the primitive cell, and ended within 0.03 Å of the higher symmetry of space group P2_1/m.", "The crystal lies 15 meV per atom above another structure of this formula, a measured one (COD 9013804) in space group Pnma."], "on_the_method": {"known_error": "In our tests on 19 crystals other than halides to which it gave over 6 eV, HSE06 missed the measured gap, mostly an edge of absorption, by 0.65 eV on average, and was usually too narrow."}}, "run_times": {"this_property": ["HSE06 single point with band energies (10 atoms, 36 k-points, bands at 5 k-points): 6 s on 16 vCPUs (AMD EPYC).", "r²SCAN+SOC single point with band energies (10 atoms, 60 k-points, with a search for the band edges over many further k-points): 12 s on 16 vCPUs (AMD EPYC).", "Together these used 4.8 vCPU-minutes.", "Of these, the runs added for a study of the band edges with spin–orbit coupling (methods run: r²SCAN+SOC) used 3.2 vCPU-minutes.", "A calculation may also rest on runs that weren't added for it."]}}